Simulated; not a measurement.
{"formula": "KZn(BH4)Cl2", "space_group": "P2_1/m", "property": "band gap under pressure", "method": {"name": "r²SCAN, from cells of slightly less and more volume with the shape and atoms relaxed, at 0 K", "program": "dft", "known_error": "In our tests of r²SCAN on nine mostly stiff crystals without moments, the gap's dE/d ln V was on average 1.0 eV from the measured one and its dE/dP 7 meV per GPa, though a soft crystal's error per GPa can be many times that."}, "notes": ["The remaining notes are on the crystal's structure and ground state.", "The gap in r²SCAN is typically 20 to 30% too narrow, by our tests."], "caution": "Some of these results are doubtful; see the notes after them.", "structure": {"cell": {"a": 6.414, "b": 6.007, "c": 8.331, "beta": 103.99}, "sites": [["K", "2e", 0.0031, 0.25, 0.2756], ["Zn", "2e", 0.4917, 0.25, 0.6681], ["B", "2e", 0.7196, 0.25, 0.9087], ["H", "2e", 0.6386, 0.25, 0.0247], ["H", "2e", 0.9125, 0.25, 0.9356], ["H", "4f", 0.3414, 0.5761, 0.1722], ["Cl", "2e", 0.1441, 0.25, 0.6645], ["Cl", "2e", 0.5571, 0.25, 0.4162]], "relaxed_in": "r²SCAN", "starting_structure": "a calculated one from the Materials Project"}, "values": {"gap_slope_with_pressure_meV_per_GPa": 87.7, "gap_slope_with_log_volume_eV": -0.8, "least_direct_gap_slope_with_log_volume_eV": -0.86, "hydrostatic_bulk_modulus_GPa": 9.2}, "ground_state": {"method": "r²SCAN", "program": "dft", "energy_above_hull_meV_per_atom": 25, "band_gap_eV": 5.69, "magnetic_order": "none"}, "notes_on_the_results": {"notes": ["With 2% less and more volume (steps of 0.02 in ln V), and the shape and atoms relaxed, the pressure changes by +0.19 and −0.17 GPa, which is a bulk modulus of 9.2 GPa. Each 1% of volume changes a by 0.18%, b by 0.47% and c by 0.45%, and the angles too.", "The r²SCAN gap changes by +15 meV when squeezed and by −17 meV when stretched, so dE/d ln V is −0.80 eV and dE/dP is 87.7 meV per GPa.", "The least direct gap changes by +16 meV when squeezed and by −18 meV when stretched, so its dE/d ln V is −0.86 eV and its dE/dP is 93.5 meV per GPa.", "A small strain leads to a lower energy, so the structure may be unstable, and these results are for it with its symmetry kept.", "A slope of under 1 eV in the volume is within the method's error, so even its sign is unsure."]}, "run_times": {"this_property": ["r²SCAN relaxation in a fixed cell, 9 runs (18 atoms, 120 k-points): from 11 s (3 steps) to 29 s (6 steps) on 16 vCPUs, summing to 2.8 min.", "r²SCAN single point with band energies, 3 runs (18 atoms, 36 k-points, bands at 50 k-points): 8 to 9 s each on 16 vCPUs (AMD EPYC), summing to 26 s.", "Together these used 51 vCPU-minutes."]}}